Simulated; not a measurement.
{"formula": "CaCuP2O7", "space_group": "P2_1/c", "property": "lattice thermal conductivity", "of": {"temperature_K": 300}, "method": {"name": "the phonons' Boltzmann equation with three-phonon, four-phonon and isotope scattering but none by spins, and wave-like tunnelling between branches, on forces from r²SCAN", "program": "The DFT code, phono3py 4.13 and FourPhonon 1.3, with our own scripts for the force constants", "known_error": "In our test of r²SCAN near 300 K on 44 crystals that are bonded in three dimensions, it lay typically 13% above single crystals' measured values and 50% above polycrystals', and one in ten was off by a factor of 2. None of those was a metal or a magnet, or held hydrogen."}, "notes": ["The conductivity is a mean over directions, for the perfect lattice as it is at 0 K, whether or not that survives to this temperature.", "The force constants were fitted to the forces in 70 randomly displaced supercells, with Born charges found by perturbation theory with PBEsol+U, on the crystal as relaxed in that, with a U of 7 eV on Cu.", "The forces are those of the antiferromagnetic state that was calculated, at 0 K. Heat that the spins carry is left out, and so is their scattering of phonons. That scattering would lower the lattice's part, above all where the spins are disordered. In our test at 300 K, MnF₂, MnO and MnTe, and NiO and Fe₂O₃ with a U, came out at 0.7 to 1.4 times their measured conductivities, but Cr₂O₃ at 3.4 times.", "The strongest bonds set the cubic forces' share, which says little of a loosely held atom.", "The carriers' medians are weighted by the heat that each mode carries, and that of the free path needn't be the product of the other two. These medians follow whichever modes still carry the heat, so more scattering can raise them.", "Branches are counted from the lowest at each wavevector.", "The phonons' mesh has 105 wavevectors, and a listed mode's share of the heat is that of all its equivalent wavevectors together. The modes nearest Γ also stand for the longer waves that the mesh misses, so their shares, and those of the lowest frequencies, depend on the mesh.", "Tunnelling between branches is in the conductivity, and is left out of the shares of the heat and of the medians.", "An element's sites are numbered in the order in which the structure lists them.", "The heat capacity and the diffusivity too are the vibrations' alone.", "Wavevectors q are in the reciprocal axes of the conventional cell.", "The remaining notes are on the crystal's structure and ground state.", "r²SCAN can choose the wrong magnetic order, or give one to a crystal that really has none."], "caution": "The crystal's structure or ground state is in some doubt; see the notes after the results.", "structure": {"cell": {"a": 5.233, "b": 8.035, "c": 13.256, "beta": 111.72}, "sites": [["Ca", "4e", 0.0126, 0.1786, 0.2242], ["Cu", "4e", 0.3163, 0.64, 0.6109], ["P", "4e", 0.3265, 0.2011, 0.0148], ["P", "4e", 0.4108, 0.0277, 0.6643], ["O", "4e", 0.1158, 0.1851, 0.9018], ["O", "4e", 0.1782, 0.0434, 0.7054], ["O", "4e", 0.2517, 0.1021, 0.0995], ["O", "4e", 0.3108, 0.1059, 0.5455], ["O", "4e", 0.3303, 0.6229, 0.7657], ["O", "4e", 0.3738, 0.6653, 0.4716], ["O", "4e", 0.498, 0.6496, 0.1547]], "relaxed_in": "r²SCAN", "starting_structure": "a measured one from the Crystallography Open Database"}, "values": {"conductivity_W_per_m_K": 2.7, "conductivity_by_axis_W_per_m_K": {"a": 2.4, "b": 3.2, "c": 2.8}, "principal_conductivities_W_per_m_K": [1.8, 3.0, 3.2], "isotopically_pure_conductivity_W_per_m_K": 2.7, "conductivity_in_100_nm_grains_W_per_m_K": 2.2, "conductivity_by_axis_within_one_100_nm_grain_W_per_m_K": {"a": 2.0, "b": 2.6, "c": 2.3}, "frequency_below_which_heat_is_carried_in_100_nm_grains_cm-1": {"50%": 71, "90%": 198}, "percent_of_heat_by_the_lowest_three_branches_in_100_nm_grains": 54, "lattice_thermal_diffusivity_mm2_per_s": 1.1, "isochoric_heat_capacity_MJ_per_m3_K": 2.33, "heat_carriers": {"median_free_path_nm": 20, "median_speed_km_per_s": 3.2, "median_lifetime_ps": 5.3, "percent_of_heat_capacity_that_carries_half_the_heat": 0.65}, "frequency_below_which_heat_is_carried_cm-1": {"50%": 64, "90%": 174}, "percent_of_heat_by_frequency_cm-1": {"0 to 50": 30, "50 to 100": 47, "100 to 150": 11, "150 to 200": 5, "200 to 250": 3, "250 to 300": 1, "over 300": 4}, "percent_of_heat_by_branch": {"1": 21, "2": 21, "3": 18, "4": 7, "5": 9, "6": 2, "7 to 132": 22}, "modes_that_carry_the_most_heat": [{"branch": 3, "at": "q = (0, 1/5, 0)", "equivalent_wavevectors": 2, "frequency_cm-1": 55, "speed_km_per_s": 6.1, "lifetime_ps": 13, "percent_of_heat": 5.8}, {"branch": 5, "at": "q = (0, 1/5, 1/3)", "equivalent_wavevectors": 4, "frequency_cm-1": 74, "speed_km_per_s": 5.5, "lifetime_ps": 5.3, "percent_of_heat": 3.5}, {"branch": 1, "at": "q = (0, 0, 1/3)", "equivalent_wavevectors": 2, "frequency_cm-1": 30, "speed_km_per_s": 3.6, "lifetime_ps": 19, "percent_of_heat": 3.3}, {"branch": 3, "at": "q = (0, 0, 1/3)", "equivalent_wavevectors": 2, "frequency_cm-1": 52, "speed_km_per_s": 5.8, "lifetime_ps": 6.6, "percent_of_heat": 2.9}, {"branch": 3, "at": "q = (1/7, 0, 0)", "equivalent_wavevectors": 2, "frequency_cm-1": 55, "speed_km_per_s": 5.5, "lifetime_ps": 7.2, "percent_of_heat": 2.8}, {"branch": 3, "at": "q = (1/7, 1/5, 0)", "equivalent_wavevectors": 4, "frequency_cm-1": 73, "speed_km_per_s": 5.2, "lifetime_ps": 4.8, "percent_of_heat": 2.8}, {"branch": 2, "at": "q = (1/7, 1/5, −1/3)", "equivalent_wavevectors": 4, "frequency_cm-1": 49, "speed_km_per_s": 3.5, "lifetime_ps": 9.8, "percent_of_heat": 2.8}, {"branch": 2, "at": "q = (0, 1/5, 0)", "equivalent_wavevectors": 2, "frequency_cm-1": 33, "speed_km_per_s": 3.8, "lifetime_ps": 15, "percent_of_heat": 2.6}], "heat_capacity_weighted_anharmonic_linewidth_percent_of_frequency": 2.0, "cubic_forces_at_classical_thermal_displacements_percent_of_harmonic": 14, "four_phonon_percent_of_heat_carrying_phonons_scattering": 6, "tunnelling_percent_of_conductivity": 18}, "ground_state": {"method": "r²SCAN", "program": "dft", "energy_above_hull_meV_per_atom": 0, "magnetic_order": "antiferromagnetic"}, "notes_on_the_results": {"notes": ["The direction of the lowest principal value lies 24° from the normal to b and c.", "The conductivity would be 6% higher without four-phonon scattering, and unchanged in the relaxation-time approximation.", "Our own correction for the longest sound waves, which phono3py's mesh samples poorly, gives 17% of the conductivity.", "The grains' walls are taken to scatter every phonon. The conductivity in grains includes 0.50 W/(m K) of tunnelling, which was calculated again with the walls' scattering added to the modes' widths. The values by axis within one grain include tunnelling.", "Tunnelling isn't calculated again for the mean values without four-phonon scattering and with one isotope of each element, but is held at 0.49 W/(m K).", "By the fitted force constants, the lowest optical mode at Γ is 79 cm⁻¹, moving the atoms mostly along b, with 39% of its kinetic energy on O (12% on O5), 24% on Cu, 19% on Ca and 19% on P (12% on P2); and the lowest mode of the waves that double the cell, at q = (0, 0, 1/2), is 45 cm⁻¹, with 40% of its kinetic energy on O, 24% on Cu, 22% on P (12% on P2 and 10% on P1) and 14% on Ca. A mode can be low because its atoms are heavy, so these shares needn't show which atom is held most loosely.", "A separate calculation of its harmonic spectrum, by frozen waves, found no imaginary mode at its own wavevectors.", "The remaining notes are on the crystal's structure and ground state.", "Learned potentials relaxed some other structures of this formula and put them higher, and DFT didn't calculate them, so one may still be lower.", "Without a U, the gap in r²SCAN of a compound with moments on an open d shell can be several times too narrow."]}, "run_times": {"this_property": ["Drawing of randomly displaced supercells: 6 s on 4 vCPUs (AMD EPYC).", "r²SCAN single point, 74 runs (spin-polarised): from 38 s (220 atoms, 2 k-points) to 3.1 min (220 atoms, 2×2×2 k-mesh) on 16 vCPUs (AMD EPYC), summing to 99 min.", "PBEsol+U single point, 3 runs (44 atoms, spin-polarised): from 14 s (24 k-points) to 94 s (72 k-points) on 16 vCPUs (Intel Xeon), summing to 2.2 min.", "PBEsol+U search for the lowest filling of the orbitals (44 atoms, 6 k-points, spin-polarised, light settings): 41 s on 4 vCPUs (AMD EPYC).", "PBEsol+U relaxation (44 atoms, 24 k-points, spin-polarised, 8 steps): 31 s on 16 vCPUs (AMD EPYC).", "PBEsol+U single point with band energies, 3 runs (44 atoms, 72 k-points, spin-polarised): from 51 s (bands at 15 k-points) to 1.9 min (bands at 79 k-points) on 16 vCPUs (Intel Xeon), summing to 3.7 min.", "PBEsol+U DFPT permittivity and Born charges with their ground state (44 atoms, 30 k-points, further k-points of its own for the field's response, spin-polarised): 3.9 min on 16 vCPUs (AMD EPYC).", "phono3py and FourPhonon, phonon Boltzmann transport with three-phonon scattering and randomly sampled four-phonon processes, after a fit of force constants to given forces (44 atoms, 105 three-phonon q-points): 23 min on 16 vCPUs (AMD EPYC).", "Together these used 35 vCPU-hours."]}}